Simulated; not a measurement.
{"formula": "K2AgCaBr5", "space_group": "Cmc2_1", "property": "refractive index and optical absorption", "method": {"name": "r²SCAN+rVV10 by independent particles, moved to HSE06's gap, without excitons, local fields, phonons or spin–orbit coupling", "program": "dft", "known_error": "In our tests on 54 crystals with direct gaps over 1.2 eV, it missed the refractive index measured below the gap by 3% on average, while Abbe numbers were about a quarter too high, and absorption near the edge was often only half the measured."}, "notes": ["The onsets rest on HSE06's gap, which is too narrow in such halides, and leave out excitons, which lower a real edge and so take back part of that error. In our tests on five, that gap lay from 1.5 eV under the measured edge of absorption to 0.3 above it.", "The remaining notes are on the crystal's structure and ground state.", "r²SCAN+rVV10 puts Cu's and Ag's filled d levels too high, so such a compound's gap is typically 1 to 2 eV too narrow, and can close."], "caution": "The crystal's structure or ground state is in some doubt; see the notes after the results.", "structure": {"cell": {"a": 4.329, "b": 18.586, "c": 13.65}, "sites": [["K", "4a", 0, 0.1088, 0], ["K", "4a", 0, 0.1293, 0.375], ["Ag", "4a", 0, 0.4762, 0.2333], ["Ca", "4a", 0, 0.2068, 0.6727], ["Br", "4a", 0, 0.055, 0.6303], ["Br", "4a", 0, 0.2851, 0.0289], ["Br", "4a", 0, 0.3059, 0.3154], ["Br", "4a", 0, 0.3609, 0.6844], ["Br", "4a", 0, 0.4953, 0.9184]], "relaxed_in": "r²SCAN+rVV10", "starting_structure": "a calculated one from the Alexandria database"}, "values": {"refractive_index_at_long_wavelengths": 1.78, "electronic_permittivity": 3.18, "refractive_index_at_589_nm": 1.82, "refractive_index_at_589_nm_by_polarisation": {"along a": 1.82, "along b": 1.81, "along c": 1.82}, "birefringence_at_long_wavelengths": 0.012, "birefringence_at_589_nm": 0.015, "abbe_number": 32, "onset_of_direct_absorption_at_1_per_μm_eV": 4.18, "onset_above_band_gap_eV": 0.1, "onset_of_direct_absorption_at_10_per_μm_eV": 5.96, "direct_absorption_at_589_nm_per_μm": 0, "efficiency_of_an_ideal_solar_cell_0.5_μm_thick_by_direct_absorption_percent": 0.0}, "ground_state": {"method": "r²SCAN+rVV10", "program": "dft", "energy_above_hull_meV_per_atom": 7, "magnetic_order": "none"}, "notes_on_the_results": {"notes": ["Every transition is moved up by 0.82 eV, which makes the least direct gap 4.08 eV, as in HSE06. That is also its band gap.", "The transition across r²SCAN+rVV10's least direct gap, at Γ, is allowed: its Kane energy 2|p|²/m is 1.35 eV, as a mean over polarisations (4.1 along a, 0.00 along b and 0.00 along c).", "Some polarisation reaches 1 per μm at 4.09 eV, and at 4.91 eV all of them do, a spread of 0.82 eV. By axis, it is first reached at 4.09 eV along a, 4.91 eV along b and 4.34 eV along c.", "Up to 11 eV, the mean ε₂, smoothed by 0.1 eV, has peaks of 4.5 at 7.6 eV and 4.7 at 8.9 eV.", "The remaining notes are on the crystal's structure and ground state.", "The crystal's relaxation moved far from the starting structure."]}, "run_times": {"this_property": ["HSE06 single point with band energies (18 atoms, 10 k-points, bands at 2 k-points): 29 s on 16 vCPUs (Intel Xeon).", "r²SCAN+rVV10 single point with independent-particle optics (18 atoms, 40 k-points, 20-point k-mesh for the optics, 188 bands, k·p interpolation between the k-points): 3.3 min on 4 vCPUs (Intel Xeon).", "r²SCAN+rVV10 single point with independent-particle optics (18 atoms, 40 k-points, 1 k-point for the optics, 50 empty bands): 82 s on 4 vCPUs (Intel Xeon).", "Together these used 26 vCPU-minutes."]}}